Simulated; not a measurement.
{"subject": "A step of wet etching: the Si–C bond of Si(OH)F₂–CH₂SiH₃, attacked in water by H₂O₂, as an oxidant, with 3 further water molecules", "context": "The cluster is a free molecule that stands for one site of SiC or SiCO, with no lattice to hold it. The etchant is met in peroxide baths. Clusters and etchants are crossed systematically, so this needn't be a workable etch, and one step's rate isn't a film's etch rate.", "cluster_smiles": "O[Si:1](F)(F)[CH2:2][SiH3]", "etchant_smiles": "[OH:3][OH:4]", "numbered_atoms": "1 is the centre, 2 leaves it, and 3 or an atom like it attacks, and parts from 4. Protons on N, O, S and halogens are free to move, so the names are of the starting forms.", "total_charge": 0, "method": {"search": "A learned potential (OrbMol-v2), with a correction for the solvent that we fitted to DFT, searched at random for the complexes, intermediates and saddles, with protons passing directly or by way of the other molecules. It kept only paths on which the named etchant breaks the named bond, though a water may bind the centre too, and which leave the cluster's other bonds whole. So an attack by another of the molecules, on another bond or on a capping group may be faster. Most of that search ran on a quicker network that we taught to copy the potential, which then refined the lowest. All structures are closed shells, so no path by way of radicals, or of the solid's own electrons and holes, was searched.", "structures_and_vibrations": "B3LYP-D4 in PySCF, in a C-PCM continuum of water with SMD's radii (but at least 2 Å for metals), then converged the lowest candidates, followed each saddle downhill to both its ends by relaxations in short steps, and gave the vibrations, by differences of its forces. Its basis is def2-SVP on H to F, and def2-TZVP on heavier atoms without the main groups' f functions, with diffuse functions on N, chalcogens and halogens. Every structure, vibration and energy here is from DFT or beyond. ", "energies": "Final energies are single points by PySCF, in the def2-TZVPD basis with density fitting, in SMD's continuum of water at 25 °C, with SMD18's radii for Br and I and at least 2 Å for each metal. Elements past Kr have def2's scalar-relativistic core potentials, and there is no other relativity, no spin–orbit coupling and no counterpoise correction. The second continuum is C-PCM, with 1.2 times the van der Waals radii (1.32 Å for H, and at least 2.4 Å for metals) and no surface tensions. The values in a vacuum are on the same structures. There most ions with two or more negative charges don't bind their last electrons, which only the basis holds in. CCSD(T) is a composite estimate of its basis limit in a vacuum, with ωB97M-V's solvation energy added: Hartree–Fock in quadruple zeta, MP2's correlation extrapolated from triple and quadruple zeta (both by PySCF), and Psi4's DLPNO-CCSD(T) less its local MP2 in triple zeta, with its normal cut-offs, but for a tight one on pairs and looser ones on triples. The bases are jun-cc-pV(n+d)Z for H, B to F and Al to Cl, cc-pwCVnZ for the d block, and aug-cc-pwCVnZ less its highest diffuse shell for the heavier p block, with core potentials from Cu on. The d block's outer cores and the heavier p block's d shells are correlated, and other cores are frozen. On 14 small reactions of ours, the local approximation was 0.014 eV (0.6% of their mean size) from canonical CCSD(T) on average, and at most 0.04 eV (3%), and bound every complex a little too weakly.", "charges_and_bond_orders": "Charges, Wiberg's bond orders (both in intrinsic atomic orbitals) and frontier levels are ωB97M-V's in SMD. Atoms are numbered by their lines in that point's own structure, and angles are in degrees.", "free_energies": "A free energy adds to each method's energy the zero-point and thermal terms of a rigid rotor and harmonic oscillator, with Grimme's free-rotor entropy for soft modes, at 1 mol/L. Each state is the lowest arrangement that was found for it, with no symmetry number or entropy of conformers, so values are for one bond. Changes of conformer and of hydrogen bonds, the moves of protons away from an intermediate's centre or within the reactants' and products' complexes, and a metal's uptake of water are all taken to be fast.", "barriers_and_rates": "The barrier is the largest rise in free energy along the path, from the separate reactants, their complex, or any intermediate that is reached before that rise's top. B3LYP-D4, with estimated thermal terms, judges which minima off the path are so reached. But where such a minimum seemed deep enough to raise the barrier, and its way in lay within about 30 kJ/mol of that top, ωB97M-V at 25 °C settles it for all methods. Every method's barrier is along the path that is lowest by ωB97M-V, which needn't be its own lowest. Rates are Eyring's, with no tunnelling or recrossing. The continuum is that of pure water at 25 °C at every temperature, which is a rough stand-in for a hot or concentrated bath, and its own entropy is counted in the energy. Bringing molecules together costs a gas's entropy here, so a barrier from the separate reactants probably grows too fast with temperature, by roughly 15 kJ/mol in 100 K, and these rates give no reliable activation energy."}, "known_errors": "These calculations missed their check against measurements, in every method. On 31 measured rates of molecules in water, ωB97M-V's barriers are 13 kJ/mol (17%) off on average, which is over a hundredfold in rate. It orders 49 of 53 clearly different pairs of molecules' rates rightly, but its differences are about as far off as the measured ones are large. Against 19 etch rates of Si, Ge and their compounds, each taken as one site's barrier, it's 27 kJ/mol (30%) off, and orders only 16 of 21 clear pairs rightly, so it doesn't predict selectivities. Its 22 activation energies are 30 kJ/mol (51%) too low on average. No molecule tested an oxidation, fluoride's attack on Si, or any bond of Si or Ge but Si–O, and nothing tested HfO₂, ZrO₂, a low-k film or any III–V compound but AlN. In our oxidations by peroxides, ωB97M-V is on average 14 kJ/mol (about 12% of the barrier) above CCSD(T) at 100 highest saddles whose O–O is over 1.7 Å, by up to 49, but on average level with it at 292 shorter ones. So a barrier with a long O–O is probably too high, and its choice between two mechanisms with unlike O–O lengths is unreliable. The products' complex is the lowest oxidised form that was found, which may lie further steps beyond the last saddle. In our own tests, three new searches in place of the one, with an earlier and less thorough way of following them up, moved 102 barriers by 4 kJ/mol (6%) on average, 13 of them by over 10, and by at most 26. Converging and vibrating the structures again in a triple-zeta basis on every atom moved 21 smaller cases' barriers by 1.2 kJ/mol (1.4%) on average, and by at most 4. The forces leave out the grid's response. Adding it, on a finer grid, moved 34 structures' free energies by 0.3 kJ/mol on average (0.4% of a typical barrier), and by at most 3.", "separate_reactants": {"about": "The zero of every level is the cluster alone at 1 mol/L, and the etchant together with its waters at 1 mol/L, each in the continuum.", "cluster": {"centre": "Si2", "centre's_charge": 1.97, "centre's_neighbours": [{"atoms": "Si2–C5", "group": "CH₂(Si), which leaves", "length_ang": 1.821, "bond_order": 0.82, "charge": -1.16}, {"atoms": "Si2–O1", "group": "OH", "length_ang": 1.62, "bond_order": 0.81, "charge": -0.9, "hydrogen_bonds_accepted": 0, "angle_from_the_leaving_atom": 112}, {"atoms": "Si2–F3", "group": "F", "length_ang": 1.612, "bond_order": 0.63, "charge": -0.58, "hydrogen_bonds_accepted": 0, "angle_from_the_leaving_atom": 111}, {"atoms": "Si2–F4", "group": "F", "length_ang": 1.612, "bond_order": 0.63, "charge": -0.58, "hydrogen_bonds_accepted": 0, "angle_from_the_leaving_atom": 111}], "highest_filled_eV": -11.476, "lowest_empty_eV": 0.779}, "etchant_with_its_waters": {"molecules": "H₂O₂ + 3 H₂O", "highest_filled_eV": -10.452}}, "mechanism": "oxidation in several steps", "lowest_path_found": [{"point": "the reactants' complex", "molecules": "Si₂CH₆OF₂ + H₂O₂ + 3 H₂O", "free_energy_at_25_C_kJ_per_mol": {"ωB97M-V": 23.0, "PBE0-D3(BJ)": 17.9, "r²SCAN-D4": 16.5, "LC-ωPBE-D3(BJ)": 23.5, "CCSD(T)": 26.8, "ωB97M-V in C-PCM": 24.3}, "energy_without_thermal_terms_by_ωB97M-V_kJ_per_mol": -33.8, "centre": "Si2", "centre's_charge": 1.96, "centre's_neighbours": [{"atoms": "Si2–C5", "group": "CH₂(Si), which leaves", "length_ang": 1.826, "bond_order": 0.8, "charge": -1.16}, {"atoms": "Si2–O1", "group": "OH", "length_ang": 1.609, "bond_order": 0.83, "charge": -0.93, "hydrogen_bonds_accepted": 0, "angle_from_the_leaving_atom": 117}, {"atoms": "Si2–F3", "group": "F", "length_ang": 1.622, "bond_order": 0.61, "charge": -0.57, "hydrogen_bonds_accepted": 1, "angle_from_the_leaving_atom": 110}, {"atoms": "Si2–F4", "group": "F", "length_ang": 1.609, "bond_order": 0.64, "charge": -0.58, "hydrogen_bonds_accepted": 0, "angle_from_the_leaving_atom": 112}]}, {"point": "saddle 1", "what": "Between the two ends of its descents, Si2–O8 forms and H21 moves from O8 to O9.", "unstable_mode_per_cm": "322i", "that_mode_mostly_changes": ["O8–H21", "O9–H21"], "free_energy_at_25_C_kJ_per_mol": {"ωB97M-V": 56.5, "PBE0-D3(BJ)": 52.4, "r²SCAN-D4": 42.6, "LC-ωPBE-D3(BJ)": 54.2, "CCSD(T)": 67.9, "ωB97M-V in C-PCM": 58.3}, "energy_without_thermal_terms_by_ωB97M-V_kJ_per_mol": 1.4, "note": "By ωB97M-V, with the thermal terms, it lies under a neighbouring minimum, and so is no barrier from that side.", "centre": "Si2", "centre's_charge": 1.87, "centre's_neighbours": [{"atoms": "Si2–C5", "group": "CH₂(Si), which leaves", "length_ang": 1.863, "bond_order": 0.76, "charge": -1.13}, {"atoms": "Si2–O1", "group": "OH", "length_ang": 1.677, "bond_order": 0.7, "charge": -0.87, "hydrogen_bonds_accepted": 1, "angle_from_the_leaving_atom": 125}, {"atoms": "Si2–F3", "group": "F", "length_ang": 1.642, "bond_order": 0.59, "charge": -0.6, "hydrogen_bonds_accepted": 0, "angle_from_the_leaving_atom": 119}, {"atoms": "Si2–F4", "group": "F", "length_ang": 1.696, "bond_order": 0.52, "charge": -0.64, "hydrogen_bonds_accepted": 0, "angle_from_the_leaving_atom": 95}, {"atoms": "Si2–O8", "group": "O(O)", "length_ang": 1.899, "bond_order": 0.4, "charge": -0.45, "hydrogen_bonds_accepted": 1, "angle_from_the_leaving_atom": 88}], "other_changing_bonds": [{"atoms": "O8–H21", "length_ang": 1.25, "bond_order": 0.37}, {"atoms": "O9–H21", "length_ang": 1.163, "bond_order": 0.46}]}, {"point": "intermediate 1", "what": "an adduct", "molecules": "Si₂CH₇O₃F₂⁻ + H₃O⁺ + 2 H₂O", "free_energy_at_25_C_kJ_per_mol": {"ωB97M-V": 61.4, "PBE0-D3(BJ)": 58.9, "r²SCAN-D4": 47.0, "LC-ωPBE-D3(BJ)": 62.9, "CCSD(T)": 73.2, "ωB97M-V in C-PCM": 68.0}, "energy_without_thermal_terms_by_ωB97M-V_kJ_per_mol": -9.3, "centre": "Si2", "centre's_charge": 1.84, "centre's_neighbours": [{"atoms": "Si2–C5", "group": "CH₂(Si), which leaves", "length_ang": 1.863, "bond_order": 0.77, "charge": -1.12}, {"atoms": "Si2–O1", "group": "OH", "length_ang": 1.694, "bond_order": 0.68, "charge": -0.85, "hydrogen_bonds_accepted": 1, "angle_from_the_leaving_atom": 122}, {"atoms": "Si2–F3", "group": "F", "length_ang": 1.743, "bond_order": 0.46, "charge": -0.63, "hydrogen_bonds_accepted": 0, "angle_from_the_leaving_atom": 93}, {"atoms": "Si2–F4", "group": "F", "length_ang": 1.727, "bond_order": 0.46, "charge": -0.62, "hydrogen_bonds_accepted": 1, "angle_from_the_leaving_atom": 93}, {"atoms": "Si2–O8", "group": "O(O)", "length_ang": 1.731, "bond_order": 0.64, "charge": -0.55, "hydrogen_bonds_accepted": 0, "angle_from_the_leaving_atom": 121}]}, {"point": "saddle 2", "what": "Between the two ends of its descents, C5–O8 forms, Si2–C5 breaks, O7–O8 breaks and H12 moves from O11 to O7.", "unstable_mode_per_cm": "532i", "that_mode_mostly_changes": ["O7–O8", "C5–O8"], "free_energy_at_25_C_kJ_per_mol": {"ωB97M-V": 135.3, "PBE0-D3(BJ)": 118.8, "r²SCAN-D4": 80.2, "LC-ωPBE-D3(BJ)": 159.0, "CCSD(T)": 132.9, "ωB97M-V in C-PCM": 134.2}, "energy_without_thermal_terms_by_ωB97M-V_kJ_per_mol": 81.3, "centre": "Si2", "centre's_charge": 1.95, "centre's_neighbours": [{"atoms": "Si2–C5", "group": "CH₂(Si), which leaves", "length_ang": 1.98, "bond_order": 0.52, "charge": -0.99}, {"atoms": "Si2–O1", "group": "OH", "length_ang": 1.665, "bond_order": 0.71, "charge": -0.88, "hydrogen_bonds_accepted": 1, "angle_from_the_leaving_atom": 123}, {"atoms": "Si2–F3", "group": "F", "length_ang": 1.636, "bond_order": 0.61, "charge": -0.6, "hydrogen_bonds_accepted": 0, "angle_from_the_leaving_atom": 124}, {"atoms": "Si2–F4", "group": "F", "length_ang": 1.672, "bond_order": 0.54, "charge": -0.63, "hydrogen_bonds_accepted": 0, "angle_from_the_leaving_atom": 91}, {"atoms": "Si2–O8", "group": "O(O)", "length_ang": 1.711, "bond_order": 0.56, "charge": -0.51, "hydrogen_bonds_accepted": 0, "angle_from_the_leaving_atom": 70}], "other_changing_bonds": [{"atoms": "C5–O8", "length_ang": 2.126, "bond_order": 0.32}, {"atoms": "O7–O8", "length_ang": 1.759, "bond_order": 0.58}, {"atoms": "O7–H12", "length_ang": 1.021, "bond_order": 0.66}]}, {"point": "the products' complex", "molecules": "SiH₂O₂F₂ + SiCH₆O + 3 H₂O", "free_energy_at_25_C_kJ_per_mol": {"ωB97M-V": -295.7, "PBE0-D3(BJ)": -296.2, "r²SCAN-D4": -301.4, "LC-ωPBE-D3(BJ)": -292.9, "CCSD(T)": -299.9, "ωB97M-V in C-PCM": -300.0}, "energy_without_thermal_terms_by_ωB97M-V_kJ_per_mol": -357.5, "centre": "Si2", "centre's_charge": 2.05, "centre's_neighbours": [{"atoms": "Si2–C5", "group": "CH₂(O)(Si), which leaves", "length_ang": 4.09, "bond_order": 0, "charge": -0.43}, {"atoms": "Si2–O1", "group": "OH", "length_ang": 1.6, "bond_order": 0.83, "charge": -0.94, "hydrogen_bonds_accepted": 0}, {"atoms": "Si2–F3", "group": "F", "length_ang": 1.604, "bond_order": 0.63, "charge": -0.58, "hydrogen_bonds_accepted": 0}, {"atoms": "Si2–F4", "group": "F", "length_ang": 1.601, "bond_order": 0.63, "charge": -0.58, "hydrogen_bonds_accepted": 0}, {"atoms": "Si2–O10", "group": "OH", "length_ang": 1.609, "bond_order": 0.8, "charge": -0.92, "hydrogen_bonds_accepted": 1}]}], "barrier": {"at_25_C_kJ_per_mol": {"ωB97M-V": 135.3, "PBE0-D3(BJ)": 118.8, "r²SCAN-D4": 80.2, "LC-ωPBE-D3(BJ)": 159.0, "CCSD(T)": 132.9, "ωB97M-V in C-PCM": 134.2}, "range_over_the_methods_kJ_per_mol": 78.8, "that_range_as_percent_of_ωB97M-V's_barrier": 58, "by_ωB97M-V_it_runs": "from the separate reactants to saddle 2", "its_parts_by_ωB97M-V_kJ_per_mol": {"energy_in_a_vacuum": 41.7, "the_continuum": 39.6, "zero_point_energy": 1.3, "thermal_enthalpy": -0.4, "minus_T_times_entropy": 53.1}, "the_same_rise_by_the_structures'_B3LYP-D4_kJ_per_mol": 115.4}, "rates": [{"celsius": 25, "barrier_by_ωB97M-V_kJ_per_mol": 135.3, "log10_of_the_rate_per_second_with_1_mol_per_L_of_etchant": {"ωB97M-V": -10.9, "PBE0-D3(BJ)": -8.0, "r²SCAN-D4": -1.3, "LC-ωPBE-D3(BJ)": -15.1, "CCSD(T)": -10.5, "ωB97M-V in C-PCM": -10.7}, "log10_of_the_dilute_rate_constant_from_the_separate_reactants_by_ωB97M-V_L_per_mol_s": -10.9}, {"celsius": 80, "barrier_by_ωB97M-V_kJ_per_mol": 145.7, "log10_of_the_rate_per_second_with_1_mol_per_L_of_etchant": {"ωB97M-V": -8.7, "PBE0-D3(BJ)": -6.2, "r²SCAN-D4": -0.5, "LC-ωPBE-D3(BJ)": -12.2, "CCSD(T)": -8.3, "ωB97M-V in C-PCM": -8.5}}], "net_reaction": {"about": "That bond's reaction with the neutral reagent, between separate molecules in the continuum with no explicit water, each at 1 mol/L but for water, which is pure. The path's own products may differ from these, as by taking up water. Against eight measured equilibria, ωB97M-V's net reactions are 28 kJ/mol (109%) too favourable for the four in which HF replaces a borate's OH, and 6 (47%) off on average for the rest.", "smiles": "OO + O[Si](F)(F)C[SiH3] >> O + O[Si](F)(F)OC[SiH3]", "free_energy_at_25_C_kJ_per_mol": {"ωB97M-V": -296.0, "PBE0-D3(BJ)": -288.9, "r²SCAN-D4": -293.0, "LC-ωPBE-D3(BJ)": -292.7, "CCSD(T)": -306.1, "ωB97M-V in C-PCM": -298.4}, "energy_without_thermal_terms_by_ωB97M-V_kJ_per_mol": -311.8}, "other_saddles_or_held_points": {"about": "These are the structures' own B3LYP-D4 energies, with no thermal terms, above the reactants' complex. None is on the paths above.", "list": [{"between": ["the reactants' complex", "an adduct"], "is_a_saddle": true, "energy_kJ_per_mol": 62.2, "changing_bonds_ang": ["Si–O 1.97", "O–H 1.54", "O–H 1.03"]}, {"between": ["an adduct", "a side reaction's product"], "is_a_saddle": true, "energy_kJ_per_mol": 85.6, "changing_bonds_ang": ["Si–F 2.50", "F–H 1.68", "O–H 1.03", "O–H 1.52"]}, {"between": ["the reactants' complex", "the products' complex"], "is_a_saddle": true, "energy_kJ_per_mol": 117.6, "changing_bonds_ang": ["Si–C 1.98", "C–O 2.19", "O–O 1.74", "O–H 1.03", "O–H 1.54"]}]}, "starts_in_the_search": 8684, "series": ["Si–CH₂SiH₃, with OH or F on the centre, in which what changes is the number of F groups on the centre", "Si(OH)F₂–CH₂SiH₃ with each etchant"], "structures_ang": {"the separate cluster": ["O -2.133 -0.373 -1.530", "Si -1.218 0.187 -0.316", "F -1.182 1.797 -0.374", "F -1.950 -0.107 1.090", "C 0.461 -0.518 -0.341", "Si 1.703 0.136 0.915", "H -3.053 -0.086 -1.651", "H 0.880 -0.361 -1.351", "H 0.367 -1.610 -0.201", "H 1.187 -0.039 2.296", "H 1.958 1.580 0.682", "H 2.980 -0.606 0.781"], "the reactants' complex": ["O 0.933 -1.905 1.010", "Si 0.818 -0.583 1.922", "F 2.146 0.323 1.702", "F 0.971 -1.076 3.445", "C -0.672 0.448 1.694", "Si -2.343 -0.400 1.857", "O 1.185 -1.507 -2.357", "O 0.095 -1.846 -1.480", "O -1.593 0.129 -1.864", "O 0.131 2.202 -1.529", "O 2.411 0.651 -1.187", "H 1.650 -0.770 -1.879", "H -0.612 0.882 0.680", "H -0.631 1.291 2.406", "H -2.445 -1.540 0.913", "H -3.427 0.568 1.560", "H -2.528 -0.913 3.238", "H -1.923 0.168 -2.775", "H -0.583 -1.115 -1.648", "H -1.021 0.934 -1.757", "H 0.612 -1.890 0.059", "H 0.975 1.723 -1.363", "H -0.039 2.703 -0.717", "H 3.201 0.932 -1.675", "H 2.689 0.592 -0.257"], "saddle 1": ["O 1.129 -0.605 -1.740", "Si 0.384 0.858 -1.400", "F 1.346 2.178 -1.566", "F -0.186 1.042 -2.986", "C -1.282 1.056 -0.591", "Si -1.689 2.800 -0.038", "O 2.520 0.350 0.389", "O 1.118 0.672 0.342", "O 0.175 -0.287 2.345", "O 0.713 -3.026 -0.483", "O -0.804 -2.557 1.685", "H 0.892 -2.150 -0.899", "H -2.056 0.756 -1.316", "H -1.388 0.401 0.288", "H -0.743 3.267 1.009", "H -1.619 3.750 -1.179", "H -3.064 2.861 0.526", "H 2.571 -0.412 -0.223", "H 1.131 -0.850 -2.678", "H 0.889 -0.440 2.987", "H 0.626 0.158 1.369", "H 1.582 -3.364 -0.220", "H -0.282 -2.777 0.865", "H -0.236 -1.203 2.119", "H -1.726 -2.475 1.394"], "intermediate 1": ["O -0.306 -0.458 -1.771", "Si 0.008 -0.892 -0.164", "F 1.654 -1.292 -0.573", "F -1.549 -0.294 0.284", "C -0.339 -2.600 0.496", "Si 0.076 -2.801 2.310", "O 1.970 0.744 0.840", "O 0.571 0.378 0.869", "O -2.269 2.301 -0.120", "O 1.698 2.816 -0.976", "O -0.539 2.144 -1.999", "H 0.391 -0.725 -2.390", "H 0.251 -3.347 -0.060", "H -1.407 -2.844 0.374", "H 1.508 -2.496 2.568", "H -0.743 -1.891 3.153", "H -0.180 -4.193 2.765", "H 2.383 -0.006 0.355", "H -0.471 1.132 -2.020", "H -3.193 2.378 -0.405", "H -2.151 1.361 0.144", "H 1.668 3.659 -0.495", "H 1.880 2.128 -0.290", "H 0.358 2.472 -1.597", "H -1.267 2.325 -1.295"], "saddle 2": ["O -0.556 1.470 1.920", "Si -1.026 -0.102 1.639", "F -2.628 -0.223 1.324", "F -1.234 -0.518 3.245", "C 0.269 -1.575 1.374", "Si 1.204 -2.077 -0.169", "O -1.258 1.031 -1.065", "O -0.529 -0.161 0.003", "O 1.824 2.375 0.852", "O -1.833 -0.749 -2.918", "O 0.952 2.220 -1.704", "H -0.399 1.493 -1.368", "H 1.000 -1.287 2.151", "H -0.350 -2.424 1.712", "H 2.082 -3.237 0.163", "H 0.296 -2.522 -1.255", "H 2.089 -0.993 -0.658", "H -1.508 0.382 -1.796", "H -0.666 1.785 2.830", "H -2.772 -0.996 -2.933", "H 2.504 1.718 1.070", "H -1.367 -1.564 -2.665", "H 1.525 1.634 -2.223", "H 1.000 2.040 1.278", "H 1.379 2.279 -0.807"], "the products' complex": ["O 1.663 0.879 -1.367", "Si 1.264 2.001 -0.300", "F 0.805 3.368 -1.004", "F 2.609 2.414 0.463", "C 0.571 -1.861 0.853", "Si 2.100 -1.631 1.938", "O -0.431 -0.879 1.173", "O -2.266 -0.643 -0.798", "O -0.173 -0.539 -2.555", "O 0.098 1.619 0.742", "O -2.572 1.982 -0.159", "H -3.079 -1.149 -0.944", "H 0.165 -2.877 1.006", "H 0.863 -1.783 -0.209", "H 3.103 -2.658 1.560", "H 1.749 -1.783 3.373", "H 2.677 -0.279 1.729", "H -0.067 0.642 0.963", "H -0.978 -0.597 -1.982", "H -0.473 -0.119 -3.375", "H -1.167 -0.945 0.514", "H -1.682 2.020 0.251", "H -2.540 0.289 -0.594", "H -3.190 2.193 0.557", "H 0.951 0.335 -1.836"]}, "run_times": ["search by a learned potential (OrbMol-v2) plus a model of solvation (25 atoms): 948 s on 32 vCPUs (AMD EPYC).", "convergence of saddles, with the descents to their ends, by B3LYP-D4 in C-PCM water, in PySCF, 9 runs (25 atoms): 50 to 809 s each on 8 vCPUs (AMD EPYC, Intel Xeon).", "relaxation of the lowest candidates by B3LYP-D4 in C-PCM water, in PySCF, 3 runs (25 atoms): 371 to 550 s each on 8 vCPUs (AMD EPYC).", "vibrations by B3LYP-D4 in C-PCM water, in PySCF, 6 runs (13 to 25 atoms): 111 to 1,421 s each on 16 vCPUs (AMD EPYC, Intel Xeon).", "def2-TZVPD single points in PySCF, in four functionals in SMD water, and in ωB97M-V also in C-PCM and a vacuum, 11 runs (3 to 25 atoms): 18 to 984 s each on 4 vCPUs (AMD EPYC, Intel Xeon).", "search by a learned potential (OrbMol-v2) plus a model of solvation, 3 runs (12 to 13 atoms): 79 to 121 s each on 16 vCPUs (AMD EPYC).", "relaxation of the lowest candidates by B3LYP-D4 in C-PCM water, in PySCF, 5 runs (3 to 13 atoms): 17 to 162 s each on 4 vCPUs (AMD EPYC).", "vibrations by B3LYP-D4 in C-PCM water, in PySCF, 4 runs (3 to 13 atoms): 7 to 220 s each on 4 vCPUs (AMD EPYC, Intel Xeon).", "search by a learned potential (OrbMol-v2) plus a model of solvation, 2 runs (3 to 4 atoms): 10 to 60 s each on 4 vCPUs (AMD EPYC)."]}